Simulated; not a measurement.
{"formula": "LaPtCrO6", "space_group": "P-31c", "property": "electric field gradients and quadrupole couplings", "method": {"name": "r²SCAN", "program": "dft", "known_error": "In our tests on 74 crystals, none a known magnet or with a U, 83 quadrupole couplings lay typically 10% from the measured ones, but small ones can be far off, and in four salts with nearly degenerate d orbitals Fe's Mössbauer splittings were mostly 1.6 to 3 times too large."}, "notes": ["The gradients are for atoms at rest. Vzz is the tensor's principal value of largest size. A coupling is the size of eQVzz/h, for the isotope's tabulated quadrupole moment Q (Stone, IAEA, INDC(NDS)-0833, 2021).", "Spin–orbit coupling is left out, which can move the gradients at and beside Pt. In our tests it moved some heavy elements' by next to nothing, and Bi's in Bi₂Se₃ by over half.", "The gradients are those of the magnetic state, whose order, uneven filling of the orbitals or slight distortion can give a site a gradient or an asymmetry that the structure's symmetry forbids. Where it makes a site's atoms differ, the largest is given. An NQR line leaves out the hyperfine field of that order, which would split it.", "The remaining notes are on the crystal's structure and ground state.", "The ground state's two gaps alone don't show whether spin–orbit coupling has inverted the bands.", "With spin–orbit coupling a gap in r²SCAN is usually too narrow, unless the bands are inverted, so it needn't be nearer the real one than the gap without.", "r²SCAN can choose the wrong magnetic order, or give one to a crystal that really has none."], "caution": "The crystal's structure or ground state is in some doubt; see the notes after the results.", "values": {"sites": {"La": {"Vzz_1e21_V_per_m2": -4.59, "asymmetry": 0.0, "Vzz_axis": "along c", "isotope": "139La", "quadrupole_coupling_size_MHz": 22.9, "highest_NQR_line_MHz": 4.9}, "Pt": {"Vzz_1e21_V_per_m2": null}, "Cr": {"Vzz_1e21_V_per_m2": -5.84, "asymmetry": 0.0, "isotope": "53Cr", "quadrupole_coupling_size_MHz": 21.2, "highest_NQR_line_MHz": 10.6}, "O": {"Vzz_1e21_V_per_m2": 7.95, "asymmetry": 0.68, "isotope": "17O", "quadrupole_coupling_size_MHz": 4.92, "highest_NQR_line_MHz": 1.37}}}, "structure": {"cell": {"a": 5.136, "c": 10.213}, "sites": [["La", "2b", 0, 0, 0], ["Pt", "2c", "1/3", "2/3", 0.25], ["Cr", "2d", "2/3", "1/3", 0.25], ["O", "12i", 0.0152, 0.3847, 0.6461]], "relaxed_in": "r²SCAN", "starting_structure": "a calculated one from the Open Quantum Materials Database"}, "ground_state": {"method": "r²SCAN", "program": "dft", "energy_above_hull_meV_per_atom": 104, "magnetic_order": "antiferromagnetic", "kind_of_order_is_decided_in_this_method": false}, "notes_on_the_results": {"notes": ["In 10²¹ V/m², Vzz comes out as −2.34 (asymmetry 0.00) at Pt. That isn't given as a value, since it's what is left of large parts that cancel, on which our codes have disagreed.", "The remaining notes are on the crystal's structure and ground state.", "The magnetic order is undecided, since the lowest states are too close to rank with confidence.", "The gap depends on the order: in r²SCAN and on the same k-points, another state, with a net moment of 1.0 μB per formula unit, has a gap that is 0.22 eV narrower.", "Without a U, the gap in r²SCAN of a compound with moments on an open d shell can be several times too narrow."]}, "run_times": {"this_property": ["r²SCAN single point with electric field gradients (18 atoms, 256 k-points, spin-polarised): 27 s on 16 vCPUs (AMD EPYC)."]}}